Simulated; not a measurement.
{"material": "amorphous Si₄₂B₃₁Y₂₇ oxynitride with 48% N", "family": "silicate glasses and oxynitrides", "design": {"base": "Si", "second": "B", "second_percent": 31, "third": "Y", "third_percent": 27, "fourth": null, "fourth_percent": 0, "nitrogen": 48}, "nominal_atomic_percent": {"B": 13.03, "N": 27.82, "O": 30.14, "Si": 17.65, "Y": 11.35}, "method": "One cell of this glass, which learned potentials quenched from the melt and DFT then relaxed. One cell's values scatter about the glass's. Springs kept the hot anions from pairing. So fast a quench leaves more disorder than a real glass has, and the composition may really crystallise or unmix. VASP then calculated the cells in r²SCAN+rVV10 at one k-point, without spin. A cell counts as relaxed if no force is over 0.15 eV/Å. A learned potential proposes how the ions follow a strain or a field, and directions in which it slides are pinned. That can leave one cell's modulus a fifth too high. The moduli are Voigt's averages, an upper bound. Neighbours are counted within 1.32 times the cation's usual distance to its three nearest anions, and their means are over the cations. The mean bond length averages each kind of bond's median. The formation energy is from the elements' crystals and molecules, whose runs had their own cutoff and k-meshes, with no correction. The electrons' responses are plain r²SCAN's. The spectrum is of independent electrons on a finer mesh, with the empty bands raised by HSE06's shift. Tauc's line is fitted where α is 30,000 to 200,000 per cm, and no gap is given where it ends well below the cells' lowest transitions. The index is at 633 nm, from ε∞ in a finite field, with that spectrum's dispersion.", "check_against_measurements": {"summary": "Against measurements on dense films and bulk glasses of oxides and oxynitrides, this method's mean error, and its root-mean-square error in a change, were: density 1% low and 5% (45 cases); Young's modulus 18% low and 21% (29 cases); index 1% high and 3% (34 cases); dielectric constant κ 3% low and 37% (76 cases); Tauc gap 13% low and 23% (31 cases, and 1 with no value). Over amorphous materials of all sorts, they were 1% high and 2% for 50 bond lengths, and 1% high and 13% for 53 coordination numbers. No formation energy or thermal conductivity was compared.", "properties": {"density": {"bar": "met", "least_change_taken_as_resolved": "12%"}, "Young's modulus": {"bar": "missed, with an error in a change of 21% (23% among films), against a bar of 11% and 64% for predicting no change", "least_change_taken_as_resolved": "26%"}, "refractive index": {"bar": "missed, with an error in a change of 4.1% among films, against a bar of 3.5% and 19% for predicting no change", "least_change_taken_as_resolved": "7%"}, "dielectric constant κ": {"bar": "missed, with an error in a change of 37% (45% among films), against a bar of 15% and 90% for predicting no change", "least_change_taken_as_resolved": "57%"}, "Tauc gap": {"bar": "missed, with an error in a change of 23%, against a bar of 9% and 39% for predicting no change", "least_change_taken_as_resolved": "26%"}, "mean bond length": {"bar": "missed, with an error in a change of 2.7% among films, against a bar of 2% and 22% for predicting no change", "least_change_taken_as_resolved": "4%"}, "mean coordination number": {"bar": "missed, with an error in a change of 13% (15% among films), against a bar of 10% and 69% for predicting no change", "least_change_taken_as_resolved": "17%"}}}, "caution": "Some of these results are doubtful; see the notes after them.", "atoms_in_the_cell": {"B": 13, "N": 28, "O": 30, "Si": 18, "Y": 11}, "density_g_per_cm3": 3.286, "youngs_modulus_gpa": 101.239, "mean_coordination": 4.238, "mean_bond_length_angstrom": 1.894, "formation_energy_ev_per_atom": -2.165, "static_dielectric_constant": 8.972, "refractive_index": 1.86, "tauc_gap_ev": 4.351, "bulk_modulus_gpa": 84.833, "shear_modulus_gpa": 38.905, "electronic_dielectric_constant": 3.365, "hse06_gap_between_levels_at_gamma_ev": 4.318, "failures": [], "structure_from_the_learned_potential": {"cubic_cell_side_angstrom": 10.815, "positions_angstrom": {"B": [[3.017, 1.263, 9.985], [5.672, 8.95, 7.203], [6.78, 5.813, 4.59], [6.988, 1.107, 5.447], [8.928, 1.602, 6.908], [8.946, 6.969, 4.132], [5.255, 0.718, 0.346], [6.736, 0.075, 1.424], [8.048, 0.636, 3.237], [9.68, 2.241, 2.244], [3.878, 5.019, 8.026], [5.586, 6.407, 6.841], [3.151, 5.169, 1.127]], "N": [[7.58, 1.126, 6.782], [1.032, 4.378, 9.468], [0.42, 9.888, 8.648], [1.713, 1.348, 9.624], [8.459, 1.955, 2.947], [2.905, 4.997, 4.469], [4.456, 8.004, 10.495], [6.75, 6.482, 5.97], [5.7, 4.84, 4.177], [5.679, 1.613, 5.172], [7.788, 6.25, 3.644], [5.338, 10.362, 7.343], [3.308, 6.04, 8.878], [0.634, 7.181, 9.393], [4.769, 5.248, 6.959], [5.105, 7.676, 7.545], [1.0, 2.817, 6.893], [3.324, 8.689, 2.247], [4.199, 1.193, 10.452], [7.681, 10.412, 2.312], [4.049, 5.949, 1.957], [6.043, 10.326, 0.29], [5.975, 7.947, 1.73], [8.747, 8.126, 5.046], [7.958, 10.471, 9.066], [8.68, 5.055, 10.238], [4.79, 9.774, 4.633], [0.178, 1.742, 2.411]], "O": [[2.197, 6.084, 0.473], [2.32, 0.237, 2.751], [0.684, 8.93, 2.552], [7.178, 7.888, 10.166], [9.565, 2.046, 5.795], [0.794, 8.076, 6.722], [0.163, 4.096, 4.659], [2.775, 8.561, 8.286], [7.116, 4.034, 1.216], [2.321, 8.469, 4.776], [2.163, 2.557, 3.97], [10.079, 0.472, 10.516], [9.407, 7.552, 0.893], [4.452, 7.213, 4.26], [1.566, 9.941, 0.371], [7.07, 9.0, 6.887], [1.083, 4.679, 2.368], [5.944, 1.319, 1.478], [8.057, 2.222, 10.189], [1.347, 5.376, 7.088], [3.158, 3.879, 0.892], [7.685, 0.271, 4.566], [10.251, 6.837, 3.723], [8.843, 7.391, 7.806], [3.278, 3.74, 7.969], [9.644, 3.194, 1.16], [9.427, 4.398, 6.765], [9.599, 1.567, 8.12], [3.345, 1.011, 6.202], [0.76, 0.285, 4.865]], "Si": [[7.994, 7.613, 6.457], [3.976, 7.628, 8.92], [10.455, 3.427, 6.034], [7.021, 10.663, 7.724], [4.326, 7.575, 1.403], [6.017, 8.656, 0.142], [8.343, 3.641, 0.183], [1.969, 9.703, 1.93], [4.285, 5.648, 3.651], [4.709, 0.236, 5.759], [1.743, 5.915, 9.699], [1.599, 3.974, 7.907], [8.866, 0.998, 9.508], [0.775, 10.788, 10.029], [1.242, 1.195, 3.559], [1.105, 8.399, 8.289], [1.547, 4.131, 3.82], [3.695, 8.698, 3.967]], "Y": [[0.134, 8.872, 4.712], [7.632, 6.302, 1.093], [9.854, 5.506, 8.49], [4.08, 3.282, 5.741], [1.12, 3.086, 0.678], [6.816, 8.848, 3.719], [1.328, 0.707, 7.041], [6.479, 2.989, 2.92], [0.358, 6.854, 1.766], [9.193, 8.59, 9.766], [2.663, 6.749, 6.158]]}}, "structure_relaxed_by_dft": {"cubic_cell_side_angstrom": 10.804, "positions_angstrom": {"B": [[3.097, 1.314, 9.903], [5.657, 8.929, 7.216], [6.777, 5.797, 4.592], [7.0, 1.08, 5.458], [8.932, 1.577, 6.902], [8.952, 6.95, 4.141], [5.279, 0.755, 0.264], [6.702, 0.066, 1.411], [8.036, 0.609, 3.232], [9.659, 2.237, 2.25], [3.873, 5.009, 8.031], [5.594, 6.384, 6.856], [3.12, 5.155, 1.13]], "N": [[7.6, 1.079, 6.79], [1.008, 4.379, 9.455], [0.415, 9.9, 8.658], [1.765, 1.368, 9.63], [8.446, 1.931, 2.946], [2.885, 5.024, 4.477], [4.441, 7.977, 10.494], [6.745, 6.483, 5.969], [5.683, 4.832, 4.184], [5.694, 1.61, 5.209], [7.791, 6.233, 3.642], [5.341, 10.339, 7.35], [3.284, 6.035, 8.862], [0.619, 7.187, 9.384], [4.787, 5.221, 6.977], [5.093, 7.654, 7.555], [0.978, 2.831, 6.87], [3.313, 8.682, 2.256], [4.325, 1.302, 10.265], [7.649, 10.391, 2.298], [4.017, 5.93, 1.961], [6.005, 10.312, 0.276], [5.957, 7.935, 1.73], [8.748, 8.108, 5.056], [7.994, 10.448, 9.083], [8.663, 5.06, 10.214], [4.784, 9.765, 4.661], [0.174, 1.751, 2.417]], "O": [[2.173, 6.08, 0.472], [2.336, 0.259, 2.732], [0.673, 8.945, 2.547], [7.165, 7.879, 10.154], [9.565, 2.011, 5.774], [0.777, 8.098, 6.719], [0.144, 4.076, 4.628], [2.763, 8.554, 8.277], [7.107, 4.027, 1.213], [2.314, 8.44, 4.771], [2.178, 2.567, 3.969], [10.127, 0.562, 10.518], [9.384, 7.527, 0.926], [4.481, 7.224, 4.233], [1.588, 9.936, 0.363], [7.07, 8.97, 6.915], [1.102, 4.683, 2.361], [5.935, 1.335, 1.444], [8.049, 2.223, 10.17], [1.294, 5.386, 7.084], [3.127, 3.862, 0.875], [7.671, 0.238, 4.562], [10.261, 6.825, 3.735], [8.836, 7.373, 7.814], [3.246, 3.736, 7.944], [9.627, 3.201, 1.16], [9.364, 4.375, 6.722], [9.61, 1.567, 8.116], [3.334, 1.017, 6.21], [0.783, 0.29, 4.851]], "Si": [[7.992, 7.601, 6.463], [3.96, 7.617, 8.916], [10.418, 3.418, 6.003], [7.032, 10.626, 7.751], [4.306, 7.556, 1.411], [5.997, 8.643, 0.143], [8.337, 3.639, 0.175], [1.973, 9.7, 1.926], [4.277, 5.652, 3.657], [4.708, 0.244, 5.789], [1.72, 5.917, 9.688], [1.575, 3.975, 7.893], [8.884, 1.004, 9.51], [0.811, 0.005, 10.019], [1.254, 1.208, 3.547], [1.092, 8.412, 8.289], [1.547, 4.138, 3.821], [3.69, 8.697, 3.972]], "Y": [[0.126, 8.875, 4.706], [7.61, 6.28, 1.098], [9.823, 5.477, 8.448], [4.091, 3.283, 5.743], [1.097, 3.062, 0.654], [6.789, 8.809, 3.74], [1.307, 0.716, 7.016], [6.454, 2.972, 2.908], [0.362, 6.841, 1.783], [9.197, 8.541, 9.784], [2.632, 6.752, 6.181]]}}, "notes_on_the_results": {"known_limit": "Over the 6 cells of amorphous Si₄₂B₃₁Y₂₇ oxynitride with 48% N, 7 of the 78 B atoms have only two neighbours. The learned potential's fast quench often leaves such atoms, so boron's coordination here, and the properties that depend on it, needn't be a real glass's."}, "run_times": ["melt and quench on the learned potential PET-MAD-S 1.6 (with VASP's single points, to correct its pressure), 6 runs (100 to 102 atoms): 3,353 to 6,913 s each on 4 vCPUs (AMD EPYC, Intel Xeon).", "r²SCAN+rVV10 relaxation in VASP, 6 runs (100 to 102 atoms): 439 to 975 s each on 16 vCPUs (AMD EPYC).", "r²SCAN response to a field in VASP, 4 runs (100 atoms): 870 to 2,085 s each on 16 vCPUs (AMD EPYC, Intel Xeon).", "r²SCAN+rVV10 force constants in VASP, 4 runs (100 atoms): 542 to 819 s each on 16 vCPUs (AMD EPYC).", "r²SCAN+rVV10 elastic constants in VASP, 6 runs (100 to 102 atoms): 599 to 1,004 s each on 16 vCPUs (AMD EPYC, Intel Xeon).", "HSE06 levels in VASP, 4 runs (100 atoms): 132 to 226 s each on 16 vCPUs (AMD EPYC).", "r²SCAN optical spectrum in VASP, 4 runs (100 atoms): 481 to 741 s each on 16 vCPUs (AMD EPYC, Intel Xeon).", "r²SCAN response to a field in VASP (again, by damped steps, as the Born charges had missed their sum rule) (100 atoms): 2,538 s on 16 vCPUs (AMD EPYC)."]}